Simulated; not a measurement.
{"formula": "V3Ru2Pt3", "space_group": "Immm", "property": "magnetic ground state among collinear orders", "method": {"name": "r²SCAN", "program": "dft", "known_error": "On metals of V to Ni other than oxides and halides in our tests, it told rightly whether a magnet has a net moment or is an antiferromagnet in 82 of 96, made strong magnets' net moments 14% too large on average, and gave moments to 13 of 22 that have no magnetic order. Its competing phases and elements may have used any of our builds. Put on one zero, their energies agreed within 0.13 meV per atom in nine of ten, but about one magnetic run in fifty ended in another state."}, "notes": ["The moments are spins alone, and a site's is that within a sphere whose radius is about 0.4 of its atom's shortest bond.", "A label such as V1 counts that element's sites, in the structure's order.", "The values with spin–orbit coupling rest on a further run, with no atom moved and the spins started along c. All the others leave it out.", "Plain r²SCAN's moments in the antiferromagnetic metals that we tested were about right where the measured ones are large, but 1 to 2 μB too high where those are about 2 μB or less. Plain r²SCAN also gives moments, small or large, to many metals that have no magnetic order.", "r²SCAN's large moments on V made several metals' volumes over 5% too large in our tests."], "caution": "Some of these results are doubtful; see the notes after them.", "structure": {"cell": {"a": 3.788, "b": 3.909, "c": 15.322}, "sites": [["V", "2a", 0, 0, 0], ["V", "4j", 0.5, 0, 0.3616], ["Ru", "4i", 0, 0, 0.2537], ["Pt", "2c", 0.5, 0.5, 0], ["Pt", "4j", 0.5, 0, 0.1224]], "relaxed_in": "r²SCAN", "starting_structure": "a calculated one from the Alexandria database"}, "values": {"magnetic_order": "antiferromagnetic", "kind_of_order_is_decided_in_this_method": true, "net_moment_μB_per_formula_unit": 0.0, "site_moments_μB": {"V1": [1.69, -1.69], "V2": [0.47, -0.47], "Ru": [0.04, -0.04]}, "with_spin_orbit": {"sizes_of_spin_moments_μB": {"V": {"from": 0.46, "to": 1.66}}}, "without_it_on_the_same_k_points": {"sizes_of_spin_moments_μB": {"V": {"from": 0.48, "to": 1.69}}}, "list_of_orders": [{"order": "spins opposed in half of the V1–V2 pairs at 2.90 Å, all of the V1–V1 pairs at 3.77 Å and all of the V2–V2 pairs at 4.25 Å", "energy_meV_per_magnetic_atom": -15.0}, {"order": "the ground state's order (spins opposed in half of the V1–V2 pairs at 2.90 Å, all of the V1–V1 pairs at 3.77 Å and none of the V2–V2 pairs at 4.25 Å)", "energy_meV_per_magnetic_atom": -14.9}, {"order": "parallel spins", "energy_meV_per_magnetic_atom": 0}]}, "ground_state": {"method": "r²SCAN", "program": "dft", "energy_above_hull_meV_per_atom": 62}, "notes_on_the_results": {"notes": ["By their coarse meshes of k-points, the list's energies can be several meV off.", "Spins are opposed in all of the V1–V1 pairs at 3.79 Å and in all at 3.91 Å. The spins form alternating (110) layers, 2.7 Å apart.", "This is the lowest state found from 12 collinear starts. The list's distances and energies, per magnetic atom, are from rougher runs with fewer k-points, on the structure relaxed from parallel spins. With the two compared states relaxed and with the full k-points, this state lies 20 meV per magnetic atom below parallel spins. The order that is lowest in the list has no final run to set against this one, so the pattern of the opposed spins is in doubt. The list leaves out further states, from +1.0 up. The atoms that count as magnetic here are 1/3 of the V.", "In its magnetic order, a distortion shifts atoms by up to 0.01 Å, which is averaged out in the structure that is given."]}}